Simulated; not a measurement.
{"formula": "Sr2Au7Zn", "space_group": "P-4m2", "property": "plasma frequency and Fermi velocity", "method": {"name": "r²SCAN", "program": "The DFT code and BoltzTraP2 26.3.1", "known_error": "In our tests on 28 metals, its plasma frequencies missed the measured ones by 13% in the median and were mostly too high, most of all in the magnets Fe and FeSn, at 1.7 and 2.6 times the measured."}, "notes": ["BoltzTraP2 interpolated the bands from 234 irreducible k-points. The sums over the Fermi surface are at 300 K, without spin–orbit coupling. The plasma frequency is Drude's, unscreened. All electrons are taken to have one mean free path λ, which isn't calculated. Correlations that make electrons heavier are left out."], "structure": {"cell": {"a": 4.192, "c": 12.652}, "sites": [["Sr", "2g", 0, 0.5, 0.247], ["Au", "1a", 0, 0, 0], ["Au", "1b", 0.5, 0.5, 0], ["Au", "1c", 0.5, 0.5, 0.5], ["Au", "2g", 0, 0.5, 0.6392], ["Au", "2g", 0, 0.5, 0.8513], ["Zn", "1d", 0, 0, 0.5]], "relaxed_in": "r²SCAN", "starting_structure": "a calculated one from the Alexandria database"}, "values": {"plasma_frequency_eV": 4.35, "rms_fermi_velocity_1e5_m_per_s": 5.71, "resistivity_times_mean_free_path_1e-16_ohm_m2": 16.9, "lowest_plasma_frequency_eV": 3.98, "highest_plasma_frequency_eV": 5.0, "resistivity_times_mean_free_path_along_best_axis_1e-16_ohm_m2": 12.7, "resistivity_times_mean_free_path_along_worst_axis_1e-16_ohm_m2": 20.2}, "ground_state": {"method": "r²SCAN", "program": "dft", "energy_above_hull_meV_per_atom": 77, "magnetic_order": "none"}, "notes_on_the_results": {"notes": ["The plasma frequency is 3.98 eV in the ab plane and 5.00 along c, with a root mean square of 4.35. On their own k-mesh, these sums have 0.49 states per eV and atom at the Fermi level.", "The resistivity times λ is 20.2 × 10⁻¹⁶ Ω m² in the ab plane and 12.7 along c, with a harmonic mean of 16.9."]}, "run_times": {"this_property": ["r²SCAN single point with band energies (10 atoms, 196 k-points, bands at 45 k-points): 41 s on 4 vCPUs (Intel Xeon).", "r²SCAN single point with band energies, 4 runs (10 atoms, 196 k-points): from 18 s (bands at 105 k-points) to 83 s (bands at 320 k-points) on 16 vCPUs, summing to 3.0 min.", "BoltzTraP2, band interpolation and Boltzmann transport, 3 runs (10 atoms, 10 bands): from 9 s (45 irreducible k-points) to 14 s (105 irreducible k-points) on 4 vCPUs (AMD EPYC), summing to 32 s.", "Together these used 53 vCPU-minutes."]}}